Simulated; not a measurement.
{"formula": "VPd6Ga", "space_group": "P4/mmm", "property": "plasma frequency and Fermi velocity", "method": {"name": "r²SCAN", "program": "The DFT code and BoltzTraP2 26.3.1", "known_error": "In our tests on 28 metals, its plasma frequencies missed the measured ones by 13% in the median and were mostly too high, most of all in the magnets Fe and FeSn, at 1.7 and 2.6 times the measured."}, "notes": ["BoltzTraP2 interpolated the bands from 1391 irreducible k-points. The sums over the Fermi surface are at 300 K, without spin–orbit coupling. The plasma frequency is Drude's, unscreened. All electrons are taken to have one mean free path λ, which isn't calculated. Correlations that make electrons heavier are left out.", "These are the figures of the magnetic order that is given, and can change much with that order.", "The remaining notes are on the crystal's structure and ground state.", "r²SCAN can give a metal moments that are too large, or that the real one lacks, and can choose the wrong order."], "structure": {"cell": {"a": 3.878, "c": 7.761}, "sites": [["V", "1a", 0, 0, 0], ["Pd", "1c", 0.5, 0.5, 0], ["Pd", "1d", 0.5, 0.5, 0.5], ["Pd", "4i", 0, 0.5, 0.2474], ["Ga", "1b", 0, 0, 0.5]], "relaxed_in": "r²SCAN", "starting_structure": "a calculated one from the Alexandria database"}, "values": {"plasma_frequency_eV": 3.33, "rms_fermi_velocity_1e5_m_per_s": 3.21, "resistivity_times_mean_free_path_1e-16_ohm_m2": 16.1, "lowest_plasma_frequency_eV": 2.13, "highest_plasma_frequency_eV": 3.78, "resistivity_times_mean_free_path_along_best_axis_1e-16_ohm_m2": 13.0, "resistivity_times_mean_free_path_along_worst_axis_1e-16_ohm_m2": 30.7}, "ground_state": {"method": "r²SCAN", "program": "dft", "energy_above_hull_meV_per_atom": 1, "magnetic_order": "antiferromagnetic"}, "notes_on_the_results": {"notes": ["The plasma frequency is 3.78 eV in the ab plane and 2.13 along c, with a root mean square of 3.33. On their own k-mesh, these sums have 0.60 states per eV and atom at the Fermi level.", "The resistivity times λ is 13.0 × 10⁻¹⁶ Ω m² in the ab plane and 30.7 along c, with a harmonic mean of 16.1."]}, "run_times": {"this_property": ["r²SCAN single point with band energies, 18 runs (16 atoms, 392 k-points, spin-polarised): from 30 s (bands at 38 k-points) to 79 s (bands at 278 k-points) on 16 vCPUs (AMD EPYC), summing to 17 min.", "BoltzTraP2, band interpolation and Boltzmann transport, 5 runs (16 atoms, 22 bands): from 7 s (38 irreducible k-points) to 23 s (1,391 irreducible k-points) on 4 vCPUs (AMD EPYC), summing to 57 s.", "Together these used 4.7 vCPU-hours."]}}